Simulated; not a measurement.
{"property": "migration barrier of a dopant or an impurity", "host": "Ir", "host_structure": "fcc", "guest": "Mn", "defect": "Mn on a site of Ir, paired with a vacancy of Ir", "definition": "The highest point of the lowest path that was found on which the guest can travel without end in at least one direction, counted from the defect's lowest form (a form is a relaxed local minimum). As for diffusion in equilibrium, the path needn't pass through that form, though a guest that starts there has to get out of it first. Only paths on which the vacancy stays within 3.9 Å of the guest's site count, so the path has any way that the vacancy needs round the guest as well as their exchange. It leaves out the energy to form the vacancy.", "method": "Plane-wave PAW DFT in our DFT code, on the host's r²SCAN lattice, with the supercell fixed and all atoms free. Forms were relaxed from many starts and joined by climbing-image elastic bands, in r²SCAN at 420 eV, in 108 sites with 2×2×2 k-points. In all it took 8 relaxations and 9 bands in r²SCAN. r²SCAN's barrier is from single points on the deciding structures, at 520 eV with 4×4×4 k-points. The moments were free, from one start in which none was reversed. There is no zero-point, thermal, spin–orbit or added dispersion term.", "known_errors": "r²SCAN missed 10 measured activation energies of solutes in Cu and Al by 0.23 eV on average (at worst 0.56 too low). No other host was checked. The search can miss a lower form or path. A second one, with other random starts and twice the effort, moved 3 of 97 barriers by over 0.1 eV. VASP, on the same structures, came within 0.02 eV of 18 r²SCAN barriers of closed-shell defects in hosts with a gap, on average, and 0.11 at worst.", "migration_barrier_eV": {"r2SCAN": 2.53}, "r2SCAN_barrier_is_for_travel": "in all three dimensions", "highest_hop_in_which_the_guest_moves": {"top_over_the_lowest_form_eV": {"r2SCAN": 1.14}, "top_over_its_own_lower_end_in_r2SCAN_as_relaxed_eV": 1.29}, "diffusion_by_thermal_vacancies": {"about": "The activation energy is the formation energy, less the binding (positive if they attract), plus the migration barrier, all in r²SCAN.", "r2SCAN_vacancy_formation_eV": 1.58, "r2SCAN_binding_of_the_lowest_pair_eV": -0.09, "r2SCAN_activation_energy_eV": 4.2}, "directions": {"about": "These are r²SCAN's as relaxed, and those by extent count from form A. Directions and planes are in the conventional cell, and stand for their equivalents, which together may span more dimensions than one path does. All but the lowest had a lighter search, and so are upper bounds.", "r2SCAN_barriers_by_extent_of_travel_eV": {"in all three dimensions": 2.66}}, "path": {"about": "Structures and energies here are r²SCAN's as relaxed, before the final single points, and energies count from form A. A letter stands for all of a form's copies by symmetry, and a hop may be taken either way. Up to five of the lowest forms are listed, with those on the path. Other atoms than those named may lie well off their sites.", "forms": {"A": {"r2SCAN_energy_eV": 0.0, "is": "Mn on a site of Ir, with a site of Ir empty 2.7 Å from its own. Nearest to the guest are 11 Ir at 2.67 to 2.80 Å."}, "B": {"r2SCAN_energy_eV": 0.08, "is": "Mn on a site of Ir, with a site of Ir empty 3.8 Å from its own. Nearest to the guest are 12 Ir at 2.70 to 2.73 Å."}}, "hops": [{"hop": 1, "between": ["A", "A"], "largest_moves": "Ir by 2.7 Å", "r2SCAN_energies_along_it_eV": [0.0, 0.52, 2.1, 2.66, 2.3, 1.34, 0.52, 0.0], "is_the_highest": true}, {"hop": 2, "between": ["A", "A"], "largest_moves": "Mn by 2.5 Å", "r2SCAN_energies_along_it_eV": [0.0, 0.36, 1.06, 1.29, 1.03, 0.4, 0.0]}], "a_sequence_of_hops_that_repeats": [1, 2], "at_the_highest_saddle": "Nearest to the guest are 11 Ir at 2.41 to 2.83 Å."}, "r2SCAN_as_relaxed_by_sites_in_the_supercell_eV": {"108": 2.66}, "structures": {"about": "The cells are the host's r²SCAN ones. The atoms are those within 4.5 Å of the guest, in Å from it, as r²SCAN relaxed them. The saddle needn't lie beside the lowest form.", "space_group": "Fm-3m (225)", "conventional_cell_ang": [[3.844, 0.0, 0.0], [0.0, 3.844, 0.0], [0.0, 0.0, 3.844]], "supercell_ang": [[0.0, 0.0, 11.533], [11.533, 0.0, 0.0], [0.0, 11.533, 0.0]], "lowest_form": ["Mn 0.00 0.00 0.00", "Ir -0.04 1.86 1.91", "Ir 1.86 -0.04 -1.91", "Ir -0.04 1.86 -1.91", "Ir 1.86 -0.04 1.91", "Ir -1.95 1.86 0.00", "Ir 1.86 -1.95 0.00", "Ir -0.06 -1.97 -1.91", "Ir -0.06 -1.97 1.91", "Ir -1.97 -0.06 -1.91", "Ir -1.97 -0.06 1.91", "Ir -1.98 -1.98 0.00", "Ir -0.03 3.75 0.00", "Ir 3.75 -0.03 0.00", "Ir -0.06 -0.06 3.83", "Ir -0.06 -0.06 -3.83", "Ir -3.90 -0.06 0.00", "Ir -0.06 -3.90 0.00"], "highest_saddle": ["Mn 0.00 0.00 0.00", "Ir 0.95 2.01 0.95", "Ir -1.89 -1.78 0.05", "Ir 0.05 -1.78 -1.89", "Ir 0.04 -1.76 1.98", "Ir 1.97 -1.76 0.04", "Ir -1.87 0.15 -1.87", "Ir 0.12 2.07 -1.75", "Ir -1.75 2.07 0.12", "Ir 1.98 0.16 -1.87", "Ir -1.87 0.16 1.98", "Ir 2.00 0.04 2.00", "Ir 0.05 -3.68 0.05", "Ir -3.78 0.17 0.05", "Ir 0.05 0.17 -3.78", "Ir 0.03 0.16 3.88", "Ir 3.88 0.16 0.03", "Ir 0.01 4.12 0.01"]}, "warnings_in_any_run_including_those_set_aside": {"cutoff_below_recommended": "The cutoff of 420 eV is below the recommended 500 eV."}, "run_times": ["a stretch of the search, which is many r²SCAN relaxations and elastic bands, in our DFT code, 2 runs (107 atoms): 3,711 to 6,167 s each on 32 vCPUs (AMD EPYC).", "r²SCAN single point, at the higher cutoff and on the finer mesh, in our DFT code, 5 runs (107 atoms): 723 to 786 s each on 16 vCPUs (AMD EPYC).", "r²SCAN single point, at the higher cutoff and on the finer mesh, in our DFT code, 5 runs (107 atoms): 466 to 556 s each on 32 vCPUs (AMD EPYC).", "r²SCAN relaxation and single point of a cell without the pair, in our DFT code, 3 runs (107 to 108 atoms): 458 to 1,055 s each on 16 vCPUs (AMD EPYC).", "r²SCAN relaxation and single point of a cell without the pair, in our DFT code (108 atoms): 599 s on 32 vCPUs (AMD EPYC)."]}